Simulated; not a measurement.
{"formula": "Ni5SnSe2", "space_group": "I4/mmm", "property": "phonon-limited electrical resistivity", "method": {"name": "An attempt at harmonic phonons and their coupling to each spin's electrons by linear response in PBEsol, without spin–orbit coupling", "program": "dft", "known_error": "It leaves out magnons and disorder of the spins, and in our tests it gave 0.24 to 0.79 times the measured resistivities of seven magnets that are ordered at 300 K, and Fe's current a polarisation of 21%, against 77% measured in a film (arXiv:2412.20531)."}, "notes": ["It's in PBEsol since we don't run r²SCAN's linear response on magnets."], "caution": "The crystal's structure or ground state is in some doubt; see the notes after the results.", "structure": {"cell": {"a": 3.664, "c": 18.136}, "sites": [["Ni", "2a", 0, 0, 0], ["Ni", "8g", 0, 0.5, 0.102], ["Sn", "2b", 0, 0, 0.5], ["Se", "4e", 0, 0, 0.1801]], "relaxed_in": "r²SCAN+rVV10", "starting_structure": "a calculated one from the Alexandria database"}, "values": {"resistivity_300K_microohm_cm": null}, "ground_state": {"method": "r²SCAN+rVV10", "program": "dft", "energy_above_hull_meV_per_atom": 0, "magnetic_order": "antiferromagnetic", "kind_of_order_is_decided_in_this_method": false}, "notes_on_the_results": {"notes": ["No value is given. PBEsol loses its moments, so the response would be of another state than the ground state's. Either state may be the real one.", "The remaining notes are on the crystal's structure and ground state.", "The magnetic order is undecided, since the lowest states are too close to rank with confidence. DFT often gives a metal weak moments that the real one lacks, so this one's may not be real."]}, "run_times": {"this_property": ["PBEsol single point (8 atoms, 100 k-points, spin-polarised): 13 s on 4 vCPUs (Intel Xeon).", "PBEsol relaxation, 2 runs (8 atoms): 23 s (324 k-points, 6 steps) and 34 s (800 k-points, 5 steps) on 4 vCPUs (Intel Xeon).", "PBEsol relaxation (8 atoms, 800 k-points, spin-polarised, 2 steps): 28 s on 16 vCPUs (Intel Xeon).", "Together these used 12 vCPU-minutes."]}}